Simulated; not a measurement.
{"formula": "SrPt2GaSn", "space_group": "P2_1/m", "property": "orbital make-up of the electronic states", "method": {"name": "r²SCAN, with Löwdin's projections of the states", "program": "our DFT code", "known_error": "In our tests on 61 crystals, our DFT code and VASP agreed within 0.05 eV on a centre and 1 point on a share nine times in ten, but another choice of orbitals often changes a share by 10 to 60% of itself, and typically moves a centre by 0.1 eV, or by 0.3 for an early metal's d and 0.7 for a metal's p."}, "notes": ["Our DFT code projects the states on free atoms' orbitals, made orthogonal by Löwdin's method, and our own script averages over energy, so counts and shares are approximate.", "A shell's centre is the mean energy of the middle 80% of its filled states, over all its element's atoms, and its marks are the means around their 10% and 90% points. Its count includes its share of the bonds, so a formally empty shell has one too.", "Energies are from the Fermi level, and states are counted down to −12 eV, or −17 for Ga 4s, Ga 4p, Sn 5s and Sn 5p. A shell may have gaps between its marks, so its centre is a mean and needn't be a level. Weight in a distant band can pull a mark far out, and the centre too.", "Densities of states are of both spins, and are converged to about 5%, except beside narrow peaks and in dips. Those at the Fermi level are averaged over about 0.1 eV, so beside a steep edge they take in its tail.", "The rest of the states lies in shells that aren't named, such as most elements' outer s, or in no orbital, as between the atoms. Most metals' empty p shells aren't projected on, so their neighbours' counts and shares take in part of that weight.", "The empty d shell of Sr is projected on for the shares, and not for the counts.", "The d shell of Sr is wide enough to take in part of the neighbours' states, so its weight at the Fermi level can be too high.", "These states are calculated without spin–orbit coupling, which would split Pt 5d and Sn 5p."], "structure": {"cell": {"a": 4.683, "b": 4.583, "c": 10.118, "beta": 92.08}, "sites": [["Sr", "2e", 0.2349, 0.25, 0.256], ["Pt", "2e", 0.2711, 0.25, 0.6087], ["Pt", "2e", 0.8097, 0.25, 0.0031], ["Ga", "2e", 0.7619, 0.25, 0.5023], ["Sn", "2e", 0.2993, 0.25, 0.8726]], "relaxed_in": "r²SCAN", "starting_structure": "a calculated one from the Open Quantum Materials Database"}, "values": {"filled_shells": {"Pt 5d": {"electrons_per_atom": 9.1, "centre_eV": -3.43, "lower_mark_eV": -5.0, "upper_mark_eV": -1.9}, "Ga 4s": {"electrons_per_atom": 1.3, "centre_eV": -6.52, "lower_mark_eV": -8.8, "upper_mark_eV": -1.6}, "Ga 4p": {"electrons_per_atom": 2.2, "centre_eV": -3.2, "lower_mark_eV": -6.8, "upper_mark_eV": -0.3}, "Sn 5s": {"electrons_per_atom": 1.5, "centre_eV": -7.83, "lower_mark_eV": -9.5, "upper_mark_eV": -1.9}, "Sn 5p": {"electrons_per_atom": 2.9, "centre_eV": -3.4, "lower_mark_eV": -5.6, "upper_mark_eV": -0.5}}, "states_at_the_fermi_level_per_eV_per_atom": 0.55, "mean_states_per_eV_per_atom_in_ranges_from_the_fermi_level": {"−1.5 to 0 eV": 0.44, "−0.3 to 0 eV": 0.48, "0 to 0.3 eV": 0.55, "0 to 1.5 eV": 0.41}, "shares_at_the_fermi_level_percent": {"Ga 4p": 26, "Pt 5d": 23, "Sr 4d": 19, "Sn 5p": 19, "Sn 5s": 3, "Ga 4s": 2, "the rest": 8}, "states_at_the_fermi_level_per_eV_per_atom_of_its_element": {"Sr 4d": 0.53, "Pt 5d": 0.31, "Ga 4s": 0.045, "Ga 4p": 0.7, "Sn 5s": 0.082, "Sn 5p": 0.53}}, "ground_state": {"method": "r²SCAN", "program": "our DFT code", "energy_above_hull_meV_per_atom": 24, "magnetic_order": "none"}, "notes_on_the_results": {"notes": ["Within 1.5 eV of the Fermi level the density of states, per eV and atom and averaged over about 0.1 eV, is highest (0.56) at +0.10 eV. Within 1.5 eV of the Fermi level it is lowest (0.28) at the lower end of that range."]}, "run_times": {"this_property": ["Our DFT code, r²SCAN single point with density of states, 2 runs (10 atoms, 256 k-points, 1,372-point k-mesh for the density of states): 39 to 40 s each on 16 vCPUs (AMD EPYC).", "Of these, the runs added for the analysis of the shells (methods run: r²SCAN) used 10 vCPU-minutes.", "Of these, the runs added for the analysis of the Fermi level (methods run: r²SCAN) used 11 vCPU-minutes.", "A calculation may also rest on runs that weren't added for it."]}}